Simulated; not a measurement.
{"formula": "RuPdGaAl", "space_group": "Pmmm", "property": "orbital make-up of the electronic states", "method": {"name": "r²SCAN, with Löwdin's projections of the states", "program": "our DFT code", "known_error": "In our tests on 61 crystals, our DFT code and VASP agreed within 0.05 eV on a centre and 1 point on a share nine times in ten, but another choice of orbitals often changes a share by 10 to 60% of itself, and typically moves a centre by 0.1 eV, or by 0.3 for an early metal's d and 0.7 for a metal's p."}, "notes": ["Our DFT code projects the states on free atoms' orbitals, made orthogonal by Löwdin's method, and our own script averages over energy, so counts and shares are approximate.", "A shell's centre is the mean energy of the middle 80% of its filled states, over all its element's atoms, and its marks are the means around their 10% and 90% points. Its count includes its share of the bonds, so a formally empty shell has one too.", "Energies are from the Fermi level, and states are counted down to −12 eV, or −17 for Ga 4s, Ga 4p and Al 3p. A shell may have gaps between its marks, so its centre is a mean and needn't be a level. Weight in a distant band can pull a mark far out, and the centre too.", "Densities of states are of both spins, and are converged to about 5%, except beside narrow peaks and in dips. Those at the Fermi level are averaged over about 0.1 eV, so beside a steep edge they take in its tail.", "The rest of the states lies in shells that aren't named, such as most elements' outer s, or in no orbital, as between the atoms. Most metals' empty p shells aren't projected on, so their neighbours' counts and shares take in part of that weight."], "structure": {"cell": {"a": 3.08, "b": 4.203, "c": 4.226}, "sites": [["Ru", "1a", 0, 0, 0], ["Pd", "1g", 0, 0.5, 0.5], ["Ga", "1f", 0.5, 0.5, 0], ["Al", "1d", 0.5, 0, 0.5]], "relaxed_in": "r²SCAN", "starting_structure": "a calculated one from the Alexandria database"}, "values": {"filled_shells": {"Ru 4d": {"electrons_per_atom": 7.6, "centre_eV": -2.76, "lower_mark_eV": -5.7, "upper_mark_eV": -1.2}, "Pd 4d": {"electrons_per_atom": 9.3, "centre_eV": -4.47, "lower_mark_eV": -6.4, "upper_mark_eV": -2.4}, "Ga 4s": {"electrons_per_atom": 1.0, "centre_eV": -8.33, "lower_mark_eV": -10.3, "upper_mark_eV": -4.5}, "Ga 4p": {"electrons_per_atom": 2.1, "centre_eV": -4.71, "lower_mark_eV": -8.3, "upper_mark_eV": -1.7}, "Al 3p": {"electrons_per_atom": 2.0, "centre_eV": -4.75, "lower_mark_eV": -8.8, "upper_mark_eV": -1.7}}, "states_at_the_fermi_level_per_eV_per_atom": 0.27, "mean_states_per_eV_per_atom_in_ranges_from_the_fermi_level": {"−1.5 to 0 eV": 0.31, "−0.3 to 0 eV": 0.19, "0 to 0.3 eV": 0.35, "0 to 1.5 eV": 0.43}, "shares_at_the_fermi_level_percent": {"Ru 4d": 42, "Pd 4d": 18, "Ga 4p": 15, "Al 3p": 15, "Ga 4s": 1, "the rest": 9}, "states_at_the_fermi_level_per_eV_per_atom_of_its_element": {"Ru 4d": 0.46, "Pd 4d": 0.2, "Ga 4s": 0.012, "Ga 4p": 0.16, "Al 3p": 0.16}}, "ground_state": {"method": "r²SCAN", "program": "our DFT code", "energy_above_hull_meV_per_atom": 26, "magnetic_order": "none"}, "notes_on_the_results": {"notes": ["Within 1.5 eV of the Fermi level the density of states, per eV and atom and averaged over about 0.1 eV, is highest (0.76) at the lower end of that range. Within 1.5 eV of the Fermi level it is lowest (0.16) at −0.25 eV."]}, "run_times": {"this_property": ["Our DFT code, r²SCAN single point with density of states (4 atoms, 972 k-points, 5,376-point k-mesh for the density of states): 34 s on 4 vCPUs (AMD EPYC)."]}}